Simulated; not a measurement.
{"formula": "CuGaS2", "space_group": "I-42d", "property": "relaxed structure and ground state", "method": {"name": "r²SCAN", "program": "ABINIT 10.8.3", "in_general": "The crystal is relaxed with density functional theory in ABINIT, a plane-wave PAW code, using r²SCAN, a meta-GGA functional, with spin. DFT starts from a learned potential's guess (PET-MAD or PET-OMat) where that lies near the starting structure, and from the starting structure too where the guess goes far. A few collinear magnetic orders are tried wherever a moment survives, and the relaxation keeps the starting symmetry unless such an order lowers it. All this is at 0 K, for perfectly ordered crystals, without zero-point energy, spin–orbit coupling, a Hubbard U or long-range dispersion forces. ABINIT's PAW files are the JTH set, which was made with PBE."}, "values": {"volume_Å3_per_atom": 18.6, "density_g_per_cm3": 4.4, "formation_energy_eV_per_atom": -0.715, "band_gap_eV": 1.23, "least_direct_gap_eV": 1.23, "magnetic_order": "none"}, "structure": {"cell": {"a": 5.322, "c": 10.51}, "sites": [["Cu", "4a", 0, 0, 0], ["Ga", "4b", 0, 0, 0.5], ["S", "8d", 0.2506, 0.25, 0.125]], "relaxed_in": "r²SCAN", "starting_structure": "a measured one from the Crystallography Open Database", "before_relaxation": {"space_group": "I-42d", "cell": {"a": 5.347, "c": 10.474}, "sites": [["Cu", "4a", 0, 0, 0], ["Ga", "4b", 0, 0, 0.5], ["S", "8d", 0.2538, 0.25, 0.125]]}}, "measured": ["Measured at an unlisted temperature: a = 5.347 Å and c = 10.474 Å (Abrahams and Bernstein, The Journal of Chemical Physics, 1973; COD 9009886). The relaxed volume is 0.6% smaller. In the measured cell, the relaxed fractional coordinates put every atom within 0.02 Å of its measured place."], "notes_on_the_results": {"notes": ["Relaxed CuGaS₂: space group I-42d, 8 atoms in the primitive cell, 18.60 Å³ per atom, 4.40 g/cm³", "Neighbours: Cu has 4 S at 2.30 Å [CuS₄ tetrahedron]. Ga has 4 S at 2.29 Å [GaS₄ tetrahedron]. S has 2 Ga at 2.29 Å and 2 Cu at 2.30 Å. The shortest Cu–Cu distance is 3.74 Å, Cu–Ga 3.74 Å and Ga–Ga 3.74 Å.", "Formation energy: −0.715 eV per atom, from fcc Cu (space group Fm-3m), α-Ga (space group Cmce) and orthorhombic S₈ (space group Fddd).", "Magnetism: no moments survive from a start with parallel spins.", "Band gap (r²SCAN): 1.23 eV, direct, at Γ."]}, "run_times": {"this_calculation": ["ABINIT, r²SCAN single point, 2 runs (8 atoms): 2.5 min (147 k-points) and 3.2 min (32 k-points, spin-polarised, light settings) on 16 vCPUs (AMD EPYC).", "The learned potential PET-OMat, finite-difference Hessian to precondition DFT's relaxation (8 atoms): 7 s on 4 vCPUs (AMD EPYC).", "ABINIT, r²SCAN relaxation (8 atoms, 32 k-points, 2 steps): 2.8 min on 16 vCPUs (AMD EPYC).", "ABINIT, r²SCAN single point with band energies (8 atoms, 75 k-points, bands at 64 k-points): 3.4 min on 16 vCPUs (AMD EPYC).", "Together these used 3.2 vCPU-hours."]}}